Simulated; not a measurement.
{"formula": "SrPd2Zn5", "space_group": "Immm", "property": "orbital make-up of the electronic states", "method": {"name": "r²SCAN, with Löwdin's projections of the states", "program": "our DFT code", "known_error": "In our tests on 61 crystals, our DFT code and VASP agreed within 0.05 eV on a centre and 1 point on a share nine times in ten, but another choice of orbitals often changes a share by 10 to 60% of itself, and typically moves a centre by 0.1 eV, or by 0.3 for an early metal's d and 0.7 for a metal's p."}, "notes": ["Our DFT code projects the states on free atoms' orbitals, made orthogonal by Löwdin's method, and our own script averages over energy, so counts and shares are approximate.", "A shell's centre is the mean energy of the middle 80% of its filled states, over all its element's atoms, and its marks are the means around their 10% and 90% points. Its count includes its share of the bonds, so a formally empty shell has one too.", "In our tests against measurement (in arXiv:1505.05245 and arXiv:2007.11150), r²SCAN put the d states of Zn and Cd 1.6 to 3.2 eV too high.", "Energies are from the Fermi level, and states are counted down to −12 eV, or −17 for Zn 3d. A shell may have gaps between its marks, so its centre is a mean and needn't be a level. Weight in a distant band can pull a mark far out, and the centre too.", "Densities of states are of both spins, and are converged to about 5%, except beside narrow peaks and in dips. Those at the Fermi level are averaged over about 0.1 eV, so beside a steep edge they take in its tail.", "The empty d shell of Sr is projected on for the shares, and not for the counts.", "The d shell of Sr is wide enough to take in part of the neighbours' states, so its weight at the Fermi level can be too high."], "caution": "Some of these results are doubtful; see the notes after them.", "values": {"filled_shells": {"Pd 4d": {"electrons_per_atom": 9.6, "centre_eV": -3.33, "lower_mark_eV": -5.0, "upper_mark_eV": -2.2}, "Zn 3d": {"electrons_per_atom": 10.0, "centre_eV": -7.36, "lower_mark_eV": -7.8, "upper_mark_eV": -7.0}}, "states_at_the_fermi_level_per_eV_per_atom": 0.42, "mean_states_per_eV_per_atom_in_ranges_from_the_fermi_level": {"−1.5 to 0 eV": 0.35, "−0.3 to 0 eV": 0.4, "0 to 0.3 eV": 0.4, "0 to 1.5 eV": 0.39}, "shares_at_the_fermi_level_percent": {"Sr 4d": 24, "Pd 4d": 9, "Zn 3d": 1, "the rest": 66}, "states_at_the_fermi_level_per_eV_per_atom_of_its_element": {"Sr 4d": 0.79, "Pd 4d": 0.15, "Zn 3d": 0.007}}, "structure": {"cell": {"a": 4.071, "b": 7.297, "c": 9.899}, "sites": [["Sr", "2a", 0, 0, 0], ["Pd", "4j", 0.5, 0, 0.2521], ["Zn", "2d", 0.5, 0, 0.5], ["Zn", "8l", 0, 0.1822, 0.3512]], "relaxed_in": "r²SCAN", "starting_structure": "a calculated one from the Alexandria database"}, "ground_state": {"method": "r²SCAN", "program": "our DFT code", "energy_above_hull_meV_per_atom": 84, "magnetic_order": "none"}, "notes_on_the_results": {"notes": ["Within 1.5 eV of the Fermi level the density of states, per eV and atom and averaged over about 0.1 eV, is highest (0.42) at +0.55 eV. Within 1.5 eV of the Fermi level it is lowest (0.28) at −1.25 eV.", "The rest of the states lies in shells that aren't named, such as most elements' outer s, or in no orbital, as between the atoms. At the Fermi level it is so large that the named shells are a poor description. Most metals' empty p shells aren't projected on, so their neighbours' counts and shares take in part of that weight."]}, "run_times": {"this_property": ["Our DFT code, r²SCAN single point with density of states, 2 runs (8 atoms, 10×10×10 k-mesh, 19×19×19 k-mesh for the density of states): 45 to 50 s each on 16 vCPUs (AMD EPYC).", "Of these, the runs added for the analysis of the shells (methods run: r²SCAN) used 12 vCPU-minutes.", "Of these, the runs added for the analysis of the Fermi level (methods run: r²SCAN) used 13 vCPU-minutes.", "A calculation may also rest on runs that weren't added for it."]}}